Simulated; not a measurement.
{"material": "amorphous Si₈₆Mg₁₄ oxide", "family": "silicate glasses and oxynitrides", "design": {"base": "Si", "second": "Mg", "second_percent": 14, "third": null, "third_percent": 0, "fourth": null, "fourth_percent": 0, "nitrogen": 0}, "nominal_atomic_percent": {"Mg": 4.9, "O": 65.03, "Si": 30.07}, "method": "One cell of this glass, which learned potentials quenched from the melt and DFT then relaxed. One cell's values scatter about the glass's. Springs kept the hot anions from pairing. So fast a quench leaves more disorder than a real glass has, and the composition may really crystallise or unmix. VASP then calculated the cells in r²SCAN+rVV10 at one k-point, without spin. A cell counts as relaxed if no force is over 0.15 eV/Å. A learned potential proposes how the ions follow a strain or a field, and directions in which it slides are pinned. That can leave one cell's modulus a fifth too high. The moduli are Voigt's averages, an upper bound. Neighbours are counted within 1.32 times the cation's usual distance to its three nearest anions, and their means are over the cations. The mean bond length averages each kind of bond's median. The formation energy is from the elements' crystals and molecules, whose runs had their own cutoff and k-meshes, with no correction. The electrons' responses are plain r²SCAN's. The spectrum is of independent electrons on a finer mesh, with the empty bands raised by HSE06's shift. Tauc's line is fitted where α is 30,000 to 200,000 per cm, and no gap is given where it ends well below the cells' lowest transitions. The index is at 633 nm, from ε∞ in a finite field, with that spectrum's dispersion.", "check_against_measurements": {"summary": "Against measurements on dense films and bulk glasses of oxides and oxynitrides, this method's mean error, and its root-mean-square error in a change, were: density 1% low and 5% (45 cases); Young's modulus 18% low and 21% (29 cases); index 1% high and 3% (34 cases); dielectric constant κ 3% low and 37% (76 cases); Tauc gap 13% low and 23% (31 cases, and 1 with no value). Over amorphous materials of all sorts, they were 1% high and 2% for 50 bond lengths, and 1% high and 13% for 53 coordination numbers. No formation energy or thermal conductivity was compared.", "properties": {"density": {"bar": "met", "least_change_taken_as_resolved": "12%"}, "Young's modulus": {"bar": "missed, with an error in a change of 21% (23% among films), against a bar of 11% and 64% for predicting no change", "least_change_taken_as_resolved": "26%"}, "refractive index": {"bar": "missed, with an error in a change of 4.1% among films, against a bar of 3.5% and 19% for predicting no change", "least_change_taken_as_resolved": "7%"}, "dielectric constant κ": {"bar": "missed, with an error in a change of 37% (45% among films), against a bar of 15% and 90% for predicting no change", "least_change_taken_as_resolved": "57%"}, "Tauc gap": {"bar": "missed, with an error in a change of 23%, against a bar of 9% and 39% for predicting no change", "least_change_taken_as_resolved": "26%"}, "mean bond length": {"bar": "missed, with an error in a change of 2.7% among films, against a bar of 2% and 22% for predicting no change", "least_change_taken_as_resolved": "4%"}, "mean coordination number": {"bar": "missed, with an error in a change of 13% (15% among films), against a bar of 10% and 69% for predicting no change", "least_change_taken_as_resolved": "17%"}}}, "atoms_in_the_cell": {"Mg": 5, "O": 65, "Si": 30}, "density_g_per_cm3": 2.333, "youngs_modulus_gpa": 61.124, "mean_coordination": 4.086, "mean_bond_length_angstrom": 1.691, "formation_energy_ev_per_atom": -2.938, "bulk_modulus_gpa": 38.617, "shear_modulus_gpa": 24.723, "failures": [], "structure_from_the_learned_potential": {"cubic_cell_side_angstrom": 11.298, "positions_angstrom": {"Mg": [[11.029, 0.583, 8.733], [2.739, 5.376, 10.086], [5.694, 1.231, 4.527], [2.316, 2.603, 1.745], [0.46, 4.334, 11.183]], "O": [[6.928, 10.644, 9.09], [0.502, 3.232, 1.572], [5.22, 10.835, 7.154], [0.699, 2.04, 9.609], [8.386, 9.859, 5.375], [3.616, 7.054, 2.144], [4.992, 8.759, 5.565], [7.301, 7.521, 5.933], [10.319, 6.904, 2.156], [2.36, 1.1, 0.115], [4.036, 0.047, 4.936], [7.874, 9.662, 2.726], [4.193, 5.685, 0.299], [3.315, 2.086, 8.905], [5.72, 3.033, 9.233], [9.592, 7.737, 4.556], [7.683, 10.567, 0.235], [0.607, 10.941, 7.378], [10.178, 1.127, 1.43], [0.951, 10.907, 1.864], [3.715, 4.724, 8.238], [7.545, 1.576, 10.323], [9.476, 11.217, 9.562], [7.376, 0.593, 4.109], [9.531, 8.13, 7.129], [2.457, 8.132, 10.183], [9.5, 3.145, 3.003], [2.856, 9.723, 6.714], [10.669, 2.01, 7.035], [4.79, 2.708, 3.908], [5.678, 5.045, 3.266], [2.079, 1.699, 5.893], [11.235, 7.868, 11.187], [8.542, 8.05, 0.562], [4.916, 3.321, 6.806], [3.135, 9.99, 0.608], [3.204, 4.395, 2.548], [2.481, 1.426, 3.2], [0.89, 5.166, 9.409], [7.482, 4.699, 1.217], [8.1, 6.017, 3.369], [1.177, 3.88, 7.057], [4.344, 10.009, 9.499], [5.197, 6.251, 6.724], [4.906, 8.22, 11.244], [0.298, 8.405, 8.693], [9.958, 11.043, 3.611], [3.739, 4.88, 5.127], [10.051, 4.339, 8.007], [2.507, 3.53, 10.941], [1.624, 5.731, 0.716], [0.215, 6.31, 7.122], [9.042, 3.52, 5.634], [1.484, 10.758, 4.795], [9.64, 3.391, 0.344], [5.862, 8.44, 8.01], [8.094, 2.581, 7.925], [0.158, 2.953, 4.754], [9.616, 5.822, 11.161], [10.025, 9.865, 1.289], [0.595, 8.634, 6.064], [6.285, 6.94, 1.672], [7.844, 4.226, 9.964], [0.962, 10.252, 10.537], [10.451, 5.283, 4.213]], "Si": [[10.084, 3.722, 4.393], [8.018, 0.012, 10.109], [4.392, 3.151, 8.364], [7.321, 2.821, 9.35], [10.653, 11.062, 2.145], [9.632, 6.501, 3.555], [1.301, 10.082, 6.282], [11.128, 7.867, 7.25], [8.437, 9.547, 1.208], [4.379, 4.195, 3.761], [5.832, 7.739, 6.54], [8.697, 8.332, 5.761], [4.36, 4.883, 6.625], [2.472, 0.733, 4.586], [4.244, 10.131, 6.055], [6.895, 5.63, 2.409], [8.579, 4.574, 0.04], [1.805, 10.904, 0.498], [8.366, 10.678, 3.956], [5.628, 9.987, 8.492], [3.701, 9.118, 10.668], [9.952, 7.239, 0.615], [4.837, 7.055, 1.029], [2.18, 2.174, 10.119], [0.28, 4.929, 7.951], [2.96, 5.67, 1.522], [9.418, 3.107, 7.164], [0.869, 8.652, 10.145], [0.753, 2.558, 6.213], [10.306, 2.695, 1.666]]}}, "structure_relaxed_by_dft": {"cubic_cell_side_angstrom": 11.256, "positions_angstrom": {"Mg": [[10.982, 0.606, 8.706], [2.74, 5.37, 10.06], [5.651, 1.193, 4.355], [2.283, 2.67, 1.707], [0.418, 4.403, 11.142]], "O": [[6.906, 10.619, 9.028], [0.452, 3.293, 1.544], [5.206, 10.813, 7.071], [0.649, 2.084, 9.586], [8.302, 9.796, 5.371], [3.601, 7.113, 2.122], [5.005, 8.721, 5.485], [7.284, 7.433, 5.93], [10.319, 6.919, 2.186], [2.294, 1.111, 0.139], [4.024, 0.041, 4.84], [7.851, 9.541, 2.715], [4.197, 5.701, 0.31], [3.264, 2.062, 8.88], [5.675, 3.001, 9.206], [9.592, 7.693, 4.599], [7.641, 10.479, 0.227], [0.679, 10.955, 7.377], [10.241, 1.074, 1.466], [0.989, 10.747, 1.906], [3.681, 4.704, 8.226], [7.495, 1.558, 10.308], [9.453, 11.173, 9.554], [7.353, 0.561, 4.029], [9.485, 8.123, 7.154], [2.484, 8.106, 10.159], [9.438, 3.097, 2.999], [2.863, 9.669, 6.629], [10.635, 2.002, 7.024], [4.758, 2.716, 3.85], [5.639, 5.08, 3.304], [2.124, 1.724, 5.853], [11.207, 7.798, 11.12], [8.527, 7.954, 0.533], [4.865, 3.295, 6.777], [3.189, 9.991, 0.603], [3.179, 4.435, 2.535], [2.448, 1.444, 3.134], [0.901, 5.173, 9.368], [7.42, 4.703, 1.24], [8.094, 6.006, 3.375], [1.18, 3.877, 7.018], [4.317, 10.01, 9.419], [5.139, 6.225, 6.688], [4.942, 8.222, 11.17], [0.347, 8.391, 8.65], [9.929, 10.913, 3.62], [3.666, 4.856, 5.115], [10.015, 4.333, 7.986], [2.501, 3.532, 10.921], [1.62, 5.759, 0.696], [0.212, 6.302, 7.073], [8.999, 3.507, 5.622], [1.456, 10.762, 4.765], [9.48, 3.246, 0.357], [5.822, 8.421, 7.952], [8.06, 2.569, 7.918], [0.151, 2.895, 4.734], [9.666, 5.689, 11.219], [9.989, 9.788, 1.27], [0.56, 8.65, 6.034], [6.27, 6.968, 1.707], [7.785, 4.225, 9.945], [0.98, 10.202, 10.526], [10.437, 5.235, 4.195]], "Si": [[10.043, 3.681, 4.376], [7.984, 0.0, 10.077], [4.347, 3.12, 8.337], [7.275, 2.807, 9.335], [10.65, 10.943, 2.168], [9.628, 6.478, 3.574], [1.307, 10.075, 6.252], [11.086, 7.859, 7.224], [8.404, 9.452, 1.189], [4.337, 4.208, 3.748], [5.803, 7.695, 6.493], [8.655, 8.283, 5.776], [4.303, 4.857, 6.607], [2.464, 0.759, 4.531], [4.245, 10.092, 5.967], [6.863, 5.646, 2.438], [8.522, 4.509, 0.081], [1.82, 10.853, 0.53], [8.326, 10.582, 3.934], [5.605, 9.975, 8.417], [3.725, 9.114, 10.609], [9.951, 7.173, 0.632], [4.842, 7.08, 1.023], [2.135, 2.182, 10.098], [0.285, 4.926, 7.914], [2.945, 5.72, 1.522], [9.379, 3.096, 7.15], [0.892, 8.613, 10.114], [0.767, 2.535, 6.194], [10.253, 2.651, 1.661]]}}, "run_times": ["melt and quench on the learned potential PET-MAD-S 1.6, 6 runs (100 atoms): 2,757 to 3,868 s each on 4 vCPUs (Intel Xeon).", "r²SCAN+rVV10 relaxation in VASP, 6 runs (100 atoms): 273 to 364 s each on 16 vCPUs (AMD EPYC, Intel Xeon).", "r²SCAN response to a field in VASP, 4 runs (100 atoms): 958 to 1,609 s each on 16 vCPUs (AMD EPYC, Intel Xeon).", "r²SCAN response to a field in VASP (again, by damped steps, as the Born charges had missed their sum rule), 3 runs (100 atoms): 1,329 to 2,135 s each on 16 vCPUs (AMD EPYC).", "r²SCAN+rVV10 force constants in VASP, 4 runs (100 atoms): 451 to 747 s each on 16 vCPUs (AMD EPYC, Intel Xeon).", "r²SCAN+rVV10 elastic constants in VASP, 6 runs (100 atoms): 650 to 953 s each on 16 vCPUs (AMD EPYC, Intel Xeon).", "HSE06 levels in VASP, 4 runs (100 atoms): 122 to 197 s each on 16 vCPUs (AMD EPYC, Intel Xeon).", "r²SCAN optical spectrum in VASP, 4 runs (100 atoms): 423 to 802 s each on 16 vCPUs (AMD EPYC, Intel Xeon)."]}